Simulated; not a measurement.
{"series": "On the (110) face of a rutile difluoride, a metal atom takes 1 CH₃ in exchange for the surface's halide", "what_changes": "the compound", "about": "These values are gathered from the members' own records, and the series may have further members that aren't given here. A pair of members is compared in the methods that have both. The methods disagree on it if two put it in opposite orders, each by more than any stated margin, and it's otherwise too close to tell if one is within that margin. Signs are counted likewise. A percentage is null where the mean size is within the margin. Agreement between methods doesn't show that they're right.", "quantities": [{"quantity": "the energy to take up the last ligand from its acid, in eV", "methods_and_checks": ["A model of a step in thermal atomic layer etching. Materials and reagents are varied systematically, so this pair needn't be a known or workable etch. Each value is the energy of its equation's right side less the left, so a large positive one is a very unfavourable step. What isn't in square brackets is a gas. Each gas is the one written molecule, though some would condense or form dimers, as those of Al and Ga do strongly. Plane-wave PAW DFT, with no zero-point terms. Learned potentials proposed the structures, r²SCAN+rVV10 converged them, and any other method is a single point on those. RPBE has no dispersion term, so can put a state that dispersion binds, as it does a large adsorbed molecule, far too high. This sort missed our check against the temperatures at which chlorosilanes and TiCl₄ begin to etch fluoride powders, which tests only an order. Over 17 cases, the energy of an atom's whole removal from one flat face in r²SCAN+rVV10 put 28 of 38 like pairs (74%) in the measured order, where the mark was 75% and chance gives 50%. Those cases rest on seven slabs, and no other ligand or sort of surface was tested. With two or more ligands on the atom, one search alone can miss a far lower form. "], "members": [{"member": "CoF₂", "note": "[surface] + CH₄ → [Co with 1 CH₃] + HF. HSE06-D3(BJ), RPBE and rev-vdW-DF2 are less sure here.", "r²SCAN+rVV10": 2.26, "HSE06-D3(BJ)": 2.26, "rev-vdW-DF2": 1.95, "RPBE": 2.1}, {"member": "MgF₂", "note": "[surface] + CH₄ → [Mg with 1 CH₃] + HF. By DFT, the surface with 1 CH₃ on its Mg atom and 1 F fewer is metastable by about 0.5 eV.", "r²SCAN+rVV10": 3.58, "HSE06-D3(BJ)": 3.41, "rev-vdW-DF2": 3.47, "RPBE": 3.57, "ωB97M-V": 3.5}, {"member": "NiF₂", "note": "[surface] + CH₄ → [Ni with 1 CH₃] + HF.", "r²SCAN+rVV10": 2.32, "HSE06-D3(BJ)": 2.31, "rev-vdW-DF2": 1.83, "RPBE": 2.0, "ωB97M-V": 2.33}, {"member": "ZnF₂", "note": "[surface] + CH₄ → [Zn with 1 CH₃] + HF.", "r²SCAN+rVV10": 2.2, "HSE06-D3(BJ)": 1.92, "rev-vdW-DF2": 1.74, "RPBE": 1.41, "ωB97M-V": 2.11}], "agreement": {"margin": 0.03, "all methods but RPBE": {"on_each_member's_sign": {"agree": 4, "disagree": 0}, "on_each_pair's_order": {"agree": 5, "disagree": 1}}, "all methods": {"on_each_member's_sign": {"agree": 4, "disagree": 0}, "on_each_pair's_order": {"agree": 5, "disagree": 1}}, "HSE06-D3(BJ) against r²SCAN+rVV10": {"on_each_member's_sign": {"agree": 4, "disagree": 0}, "on_each_pair's_order": {"agree": 6, "disagree": 0}, "mean_difference": -0.115, "mean_absolute_difference_as_percent_of_the_mean_size": 4.4, "mean_absolute_difference_in_changes_between_members_as_percent_of_their_mean_size": 23.8}, "rev-vdW-DF2 against r²SCAN+rVV10": {"on_each_member's_sign": {"agree": 4, "disagree": 0}, "on_each_pair's_order": {"agree": 5, "disagree": 1}, "mean_difference": -0.342, "mean_absolute_difference_as_percent_of_the_mean_size": 13.2, "mean_absolute_difference_in_changes_between_members_as_percent_of_their_mean_size": 30.7}, "ωB97M-V against r²SCAN+rVV10": {"on_each_member's_sign": {"agree": 3, "disagree": 0}, "on_each_pair's_order": {"agree": 3, "disagree": 0}, "mean_difference": -0.0533, "mean_absolute_difference_as_percent_of_the_mean_size": 2.2, "mean_absolute_difference_in_changes_between_members_as_percent_of_their_mean_size": 7.2}, "RPBE against r²SCAN+rVV10": {"on_each_member's_sign": {"agree": 4, "disagree": 0}, "on_each_pair's_order": {"agree": 5, "disagree": 1}, "mean_difference": -0.32, "mean_absolute_difference_as_percent_of_the_mean_size": 12.4, "mean_absolute_difference_in_changes_between_members_as_percent_of_their_mean_size": 59.5}}}, {"quantity": "the energy for the atom to leave with its ligands, in eV", "methods_and_checks": ["A model of a step in thermal atomic layer etching. Materials and reagents are varied systematically, so this pair needn't be a known or workable etch. Each value is the energy of its equation's right side less the left, so a large positive one is a very unfavourable step. What isn't in square brackets is a gas. Each gas is the one written molecule, though some would condense or form dimers, as those of Al and Ga do strongly. Plane-wave PAW DFT, with no zero-point terms. Learned potentials proposed the structures, r²SCAN+rVV10 converged them, and any other method is a single point on those. RPBE has no dispersion term, so can put a state that dispersion binds, as it does a large adsorbed molecule, far too high. This sort missed our check against the temperatures at which chlorosilanes and TiCl₄ begin to etch fluoride powders, which tests only an order. Over 17 cases, the energy of an atom's whole removal from one flat face in r²SCAN+rVV10 put 28 of 38 like pairs (74%) in the measured order, where the mark was 75% and chance gives 50%. Those cases rest on seven slabs, and no other ligand or sort of surface was tested. With two or more ligands on the atom, one search alone can miss a far lower form. "], "members": [{"member": "CoF₂", "note": "[Co with 1 CH₃] → [vacancy] + CoF(CH₃). In r²SCAN+rVV10 the vacancy can heal by 0.5 eV. HSE06-D3(BJ), RPBE and rev-vdW-DF2 are less sure here.", "r²SCAN+rVV10": 3.63, "HSE06-D3(BJ)": 3.36, "rev-vdW-DF2": 2.72, "RPBE": 1.22}, {"member": "MgF₂", "note": "[Mg with 1 CH₃] → [vacancy] + MgF(CH₃). By DFT, the surface with 1 CH₃ on its Mg atom and 1 F fewer is metastable by about 0.5 eV. In r²SCAN+rVV10 the vacancy can heal by 1.0 eV.", "r²SCAN+rVV10": 4.69, "HSE06-D3(BJ)": 4.45, "rev-vdW-DF2": 3.91, "RPBE": 2.72, "ωB97M-V": 4.42}, {"member": "NiF₂", "note": "[Ni with 1 CH₃] → [vacancy] + NiF(CH₃). In r²SCAN+rVV10 the vacancy can heal by 0.9 eV. HSE06-D3(BJ) is less sure here.", "r²SCAN+rVV10": 4.47, "HSE06-D3(BJ)": 3.96, "rev-vdW-DF2": 3.44, "RPBE": 1.9, "ωB97M-V": 4.39}, {"member": "ZnF₂", "note": "[Zn with 1 CH₃] → [vacancy] + ZnF(CH₃). In r²SCAN+rVV10 the vacancy can heal by 0.7 eV.", "r²SCAN+rVV10": 2.45, "HSE06-D3(BJ)": 2.22, "rev-vdW-DF2": 1.91, "RPBE": 0.99, "ωB97M-V": 2.33}], "agreement": {"margin": 0.03, "all methods but RPBE": {"on_each_member's_sign": {"agree": 4, "disagree": 0}, "on_each_pair's_order": {"agree": 5, "disagree": 0, "too_close_to_tell": 1}}, "all methods": {"on_each_member's_sign": {"agree": 4, "disagree": 0}, "on_each_pair's_order": {"agree": 5, "disagree": 0, "too_close_to_tell": 1}}, "HSE06-D3(BJ) against r²SCAN+rVV10": {"on_each_member's_sign": {"agree": 4, "disagree": 0}, "on_each_pair's_order": {"agree": 6, "disagree": 0}, "mean_difference": -0.312, "mean_absolute_difference_as_percent_of_the_mean_size": 8.2, "mean_absolute_difference_in_changes_between_members_as_percent_of_their_mean_size": 11.5}, "rev-vdW-DF2 against r²SCAN+rVV10": {"on_each_member's_sign": {"agree": 4, "disagree": 0}, "on_each_pair's_order": {"agree": 6, "disagree": 0}, "mean_difference": -0.815, "mean_absolute_difference_as_percent_of_the_mean_size": 21.4, "mean_absolute_difference_in_changes_between_members_as_percent_of_their_mean_size": 21.2}, "ωB97M-V against r²SCAN+rVV10": {"on_each_member's_sign": {"agree": 3, "disagree": 0}, "on_each_pair's_order": {"agree": 2, "disagree": 0, "too_close_to_tell": 1}, "mean_difference": -0.157, "mean_absolute_difference_as_percent_of_the_mean_size": 4.0, "mean_absolute_difference_in_changes_between_members_as_percent_of_their_mean_size": 8.5}, "RPBE against r²SCAN+rVV10": {"on_each_member's_sign": {"agree": 4, "disagree": 0}, "on_each_pair's_order": {"agree": 6, "disagree": 0}, "mean_difference": -2.1, "mean_absolute_difference_as_percent_of_the_mean_size": 55.2, "mean_absolute_difference_in_changes_between_members_as_percent_of_their_mean_size": 49.9}}}, {"quantity": "the energy of the whole removal from this site, in eV", "methods_and_checks": ["A model of a step in thermal atomic layer etching. Materials and reagents are varied systematically, so this pair needn't be a known or workable etch. Each value is the energy of its equation's right side less the left, so a large positive one is a very unfavourable step. What isn't in square brackets is a gas. Each gas is the one written molecule, though some would condense or form dimers, as those of Al and Ga do strongly. Plane-wave PAW DFT, with no zero-point terms. Learned potentials proposed the structures, r²SCAN+rVV10 converged them, and any other method is a single point on those. RPBE has no dispersion term, so can put a state that dispersion binds, as it does a large adsorbed molecule, far too high. This sort missed our check against the temperatures at which chlorosilanes and TiCl₄ begin to etch fluoride powders, which tests only an order. Over 17 cases, the energy of an atom's whole removal from one flat face in r²SCAN+rVV10 put 28 of 38 like pairs (74%) in the measured order, where the mark was 75% and chance gives 50%. Those cases rest on seven slabs, and no other ligand or sort of surface was tested. With two or more ligands on the atom, one search alone can miss a far lower form. "], "members": [{"member": "CoF₂", "note": "[surface] + CH₄ → [vacancy] + CoF(CH₃) + HF. In r²SCAN+rVV10 the vacancy can heal by 0.5 eV. HSE06-D3(BJ), RPBE and rev-vdW-DF2 are less sure here.", "r²SCAN+rVV10": 5.9, "HSE06-D3(BJ)": 5.62, "rev-vdW-DF2": 4.67, "RPBE": 3.32}, {"member": "MgF₂", "note": "[surface] + CH₄ → [vacancy] + MgF(CH₃) + HF. In r²SCAN+rVV10 the vacancy can heal by 1.0 eV.", "r²SCAN+rVV10": 8.26, "HSE06-D3(BJ)": 7.86, "rev-vdW-DF2": 7.38, "RPBE": 6.3, "ωB97M-V": 7.91}, {"member": "NiF₂", "note": "[surface] + CH₄ → [vacancy] + NiF(CH₃) + HF. In r²SCAN+rVV10 the vacancy can heal by 0.9 eV. HSE06-D3(BJ) is less sure here.", "r²SCAN+rVV10": 6.8, "HSE06-D3(BJ)": 6.26, "rev-vdW-DF2": 5.27, "RPBE": 3.9, "ωB97M-V": 6.72}, {"member": "ZnF₂", "note": "[surface] + CH₄ → [vacancy] + ZnF(CH₃) + HF. In r²SCAN+rVV10 the vacancy can heal by 0.7 eV.", "r²SCAN+rVV10": 4.65, "HSE06-D3(BJ)": 4.14, "rev-vdW-DF2": 3.64, "RPBE": 2.4, "ωB97M-V": 4.44}], "agreement": {"margin": 0.03, "all methods but RPBE": {"on_each_member's_sign": {"agree": 4, "disagree": 0}, "on_each_pair's_order": {"agree": 6, "disagree": 0}}, "all methods": {"on_each_member's_sign": {"agree": 4, "disagree": 0}, "on_each_pair's_order": {"agree": 6, "disagree": 0}}, "HSE06-D3(BJ) against r²SCAN+rVV10": {"on_each_member's_sign": {"agree": 4, "disagree": 0}, "on_each_pair's_order": {"agree": 6, "disagree": 0}, "mean_difference": -0.433, "mean_absolute_difference_as_percent_of_the_mean_size": 6.8, "mean_absolute_difference_in_changes_between_members_as_percent_of_their_mean_size": 7.6}, "rev-vdW-DF2 against r²SCAN+rVV10": {"on_each_member's_sign": {"agree": 4, "disagree": 0}, "on_each_pair's_order": {"agree": 6, "disagree": 0}, "mean_difference": -1.16, "mean_absolute_difference_as_percent_of_the_mean_size": 18.2, "mean_absolute_difference_in_changes_between_members_as_percent_of_their_mean_size": 18.5}, "ωB97M-V against r²SCAN+rVV10": {"on_each_member's_sign": {"agree": 3, "disagree": 0}, "on_each_pair's_order": {"agree": 3, "disagree": 0}, "mean_difference": -0.213, "mean_absolute_difference_as_percent_of_the_mean_size": 3.2, "mean_absolute_difference_in_changes_between_members_as_percent_of_their_mean_size": 7.5}, "RPBE against r²SCAN+rVV10": {"on_each_member's_sign": {"agree": 4, "disagree": 0}, "on_each_pair's_order": {"agree": 6, "disagree": 0}, "mean_difference": -2.42, "mean_absolute_difference_as_percent_of_the_mean_size": 37.8, "mean_absolute_difference_in_changes_between_members_as_percent_of_their_mean_size": 26.9}}}, {"quantity": "the energy of the whole removal from the bulk crystal, in eV", "methods_and_checks": ["A model of a step in thermal atomic layer etching. Materials and reagents are varied systematically, so this pair needn't be a known or workable etch. Each value is the energy of its equation's right side less the left, so a large positive one is a very unfavourable step. What isn't in square brackets is a gas. Each gas is the one written molecule, though some would condense or form dimers, as those of Al and Ga do strongly. Plane-wave PAW DFT, with no zero-point terms. Learned potentials proposed the structures, r²SCAN+rVV10 converged them, and any other method is a single point on those. RPBE has no dispersion term, so can put a state that dispersion binds, as it does a large adsorbed molecule, far too high. This sort missed our check against the temperatures at which chlorosilanes and TiCl₄ begin to etch fluoride powders, which tests only an order. Over 17 cases, the energy of an atom's whole removal from one flat face in r²SCAN+rVV10 put 28 of 38 like pairs (74%) in the measured order, where the mark was 75% and chance gives 50%. Those cases rest on seven slabs, and no other ligand or sort of surface was tested. With two or more ligands on the atom, one search alone can miss a far lower form. "], "members": [{"member": "CoF₂", "note": "[Co's share of the crystal] + CH₄ → CoF(CH₃) + HF. RPBE is less sure here.", "r²SCAN+rVV10": 4.65, "HSE06-D3(BJ)": 4.47, "rev-vdW-DF2": 3.79, "RPBE": 2.87}, {"member": "MgF₂", "note": "[Mg's share of the crystal] + CH₄ → MgF(CH₃) + HF.", "r²SCAN+rVV10": 6.42, "HSE06-D3(BJ)": 6.15, "rev-vdW-DF2": 5.78, "RPBE": 4.96, "ωB97M-V": 6.14}, {"member": "NiF₂", "note": "[Ni's share of the crystal] + CH₄ → NiF(CH₃) + HF.", "r²SCAN+rVV10": 4.83, "HSE06-D3(BJ)": 4.45, "rev-vdW-DF2": 3.75, "RPBE": 2.81, "ωB97M-V": 4.73}, {"member": "ZnF₂", "note": "[Zn's share of the crystal] + CH₄ → ZnF(CH₃) + HF.", "r²SCAN+rVV10": 3.47, "HSE06-D3(BJ)": 3.13, "rev-vdW-DF2": 2.72, "RPBE": 1.84, "ωB97M-V": 3.31}], "agreement": {"margin": 0.03, "all methods but RPBE": {"on_each_member's_sign": {"agree": 4, "disagree": 0}, "on_each_pair's_order": {"agree": 5, "disagree": 1}}, "all methods": {"on_each_member's_sign": {"agree": 4, "disagree": 0}, "on_each_pair's_order": {"agree": 5, "disagree": 1}}, "HSE06-D3(BJ) against r²SCAN+rVV10": {"on_each_member's_sign": {"agree": 4, "disagree": 0}, "on_each_pair's_order": {"agree": 5, "disagree": 0, "too_close_to_tell": 1}, "mean_difference": -0.293, "mean_absolute_difference_as_percent_of_the_mean_size": 6.0, "mean_absolute_difference_in_changes_between_members_as_percent_of_their_mean_size": 7.4}, "rev-vdW-DF2 against r²SCAN+rVV10": {"on_each_member's_sign": {"agree": 4, "disagree": 0}, "on_each_pair's_order": {"agree": 5, "disagree": 1}, "mean_difference": -0.833, "mean_absolute_difference_as_percent_of_the_mean_size": 17.2, "mean_absolute_difference_in_changes_between_members_as_percent_of_their_mean_size": 15.8}, "ωB97M-V against r²SCAN+rVV10": {"on_each_member's_sign": {"agree": 3, "disagree": 0}, "on_each_pair's_order": {"agree": 3, "disagree": 0}, "mean_difference": -0.18, "mean_absolute_difference_as_percent_of_the_mean_size": 3.7, "mean_absolute_difference_in_changes_between_members_as_percent_of_their_mean_size": 6.1}, "RPBE against r²SCAN+rVV10": {"on_each_member's_sign": {"agree": 4, "disagree": 0}, "on_each_pair's_order": {"agree": 5, "disagree": 1}, "mean_difference": -1.72, "mean_absolute_difference_as_percent_of_the_mean_size": 35.6, "mean_absolute_difference_in_changes_between_members_as_percent_of_their_mean_size": 20.3}}}, {"quantity": "the energy to take up the last ligand from another reagent, in eV", "methods_and_checks": ["A model of a step in thermal atomic layer etching. Materials and reagents are varied systematically, so this pair needn't be a known or workable etch. Each value is the energy of its equation's right side less the left, so a large positive one is a very unfavourable step. What isn't in square brackets is a gas. Each gas is the one written molecule, though some would condense or form dimers, as those of Al and Ga do strongly. Plane-wave PAW DFT, with no zero-point terms. Learned potentials proposed the structures, r²SCAN+rVV10 converged them, and any other method is a single point on those. RPBE has no dispersion term, so can put a state that dispersion binds, as it does a large adsorbed molecule, far too high. This sort missed our check against the temperatures at which chlorosilanes and TiCl₄ begin to etch fluoride powders, which tests only an order. Over 17 cases, the energy of an atom's whole removal from one flat face in r²SCAN+rVV10 put 28 of 38 like pairs (74%) in the measured order, where the mark was 75% and chance gives 50%. Those cases rest on seven slabs, and no other ligand or sort of surface was tested. With two or more ligands on the atom, one search alone can miss a far lower form. "], "members": [{"member": "CoF₂", "note": "[surface] + Al(CH₃)₃ → [Co with 1 CH₃] + AlF(CH₃)₂. HSE06-D3(BJ), RPBE and rev-vdW-DF2 are less sure here.", "r²SCAN+rVV10": 0.09, "HSE06-D3(BJ)": 0.23, "rev-vdW-DF2": -0.15, "RPBE": 0.03}, {"member": "MgF₂", "note": "[surface] + Al(CH₃)₃ → [Mg with 1 CH₃] + AlF(CH₃)₂. By DFT, the surface with 1 CH₃ on its Mg atom and 1 F fewer is metastable by about 0.5 eV.", "r²SCAN+rVV10": 1.4, "HSE06-D3(BJ)": 1.37, "rev-vdW-DF2": 1.37, "RPBE": 1.51, "ωB97M-V": 1.38}, {"member": "NiF₂", "note": "[surface] + Al(CH₃)₃ → [Ni with 1 CH₃] + AlF(CH₃)₂.", "r²SCAN+rVV10": 0.15, "HSE06-D3(BJ)": 0.27, "rev-vdW-DF2": -0.27, "RPBE": -0.06, "ωB97M-V": 0.22}, {"member": "ZnF₂", "note": "[surface] + Al(CH₃)₃ → [Zn with 1 CH₃] + AlF(CH₃)₂.", "r²SCAN+rVV10": 0.03, "HSE06-D3(BJ)": -0.12, "rev-vdW-DF2": -0.37, "RPBE": -0.65, "ωB97M-V": -0.01}], "agreement": {"margin": 0.03, "all methods but RPBE": {"on_each_member's_sign": {"agree": 1, "disagree": 2, "too_close_to_tell": 1}, "on_each_pair's_order": {"agree": 5, "disagree": 1}}, "all methods": {"on_each_member's_sign": {"agree": 1, "disagree": 2, "too_close_to_tell": 1}, "on_each_pair's_order": {"agree": 5, "disagree": 1}}, "HSE06-D3(BJ) against r²SCAN+rVV10": {"on_each_member's_sign": {"agree": 3, "disagree": 0, "too_close_to_tell": 1}, "on_each_pair's_order": {"agree": 6, "disagree": 0}, "mean_difference": 0.02, "mean_absolute_difference_as_percent_of_the_mean_size": 26.3, "mean_absolute_difference_in_changes_between_members_as_percent_of_their_mean_size": 24.5}, "rev-vdW-DF2 against r²SCAN+rVV10": {"on_each_member's_sign": {"agree": 1, "disagree": 2, "too_close_to_tell": 1}, "on_each_pair's_order": {"agree": 5, "disagree": 1}, "mean_difference": -0.272, "mean_absolute_difference_as_percent_of_the_mean_size": 65.3, "mean_absolute_difference_in_changes_between_members_as_percent_of_their_mean_size": 31.9}, "ωB97M-V against r²SCAN+rVV10": {"on_each_member's_sign": {"agree": 2, "disagree": 0, "too_close_to_tell": 1}, "on_each_pair's_order": {"agree": 3, "disagree": 0}, "mean_difference": 0.00333, "mean_absolute_difference_as_percent_of_the_mean_size": 8.2, "mean_absolute_difference_in_changes_between_members_as_percent_of_their_mean_size": 8.0}, "RPBE against r²SCAN+rVV10": {"on_each_member's_sign": {"agree": 1, "disagree": 1, "too_close_to_tell": 2}, "on_each_pair's_order": {"agree": 5, "disagree": 1}, "mean_difference": -0.21, "mean_absolute_difference_as_percent_of_the_mean_size": 63.5, "mean_absolute_difference_in_changes_between_members_as_percent_of_their_mean_size": 60.4}}}, {"quantity": "the energy of the whole removal from this site by that reagent, in eV", "methods_and_checks": ["A model of a step in thermal atomic layer etching. Materials and reagents are varied systematically, so this pair needn't be a known or workable etch. Each value is the energy of its equation's right side less the left, so a large positive one is a very unfavourable step. What isn't in square brackets is a gas. Each gas is the one written molecule, though some would condense or form dimers, as those of Al and Ga do strongly. Plane-wave PAW DFT, with no zero-point terms. Learned potentials proposed the structures, r²SCAN+rVV10 converged them, and any other method is a single point on those. RPBE has no dispersion term, so can put a state that dispersion binds, as it does a large adsorbed molecule, far too high. This sort missed our check against the temperatures at which chlorosilanes and TiCl₄ begin to etch fluoride powders, which tests only an order. Over 17 cases, the energy of an atom's whole removal from one flat face in r²SCAN+rVV10 put 28 of 38 like pairs (74%) in the measured order, where the mark was 75% and chance gives 50%. Those cases rest on seven slabs, and no other ligand or sort of surface was tested. With two or more ligands on the atom, one search alone can miss a far lower form. "], "members": [{"member": "CoF₂", "note": "[surface] + Al(CH₃)₃ → [vacancy] + CoF(CH₃) + AlF(CH₃)₂. In r²SCAN+rVV10 the vacancy can heal by 0.5 eV. HSE06-D3(BJ), RPBE and rev-vdW-DF2 are less sure here.", "r²SCAN+rVV10": 3.73, "HSE06-D3(BJ)": 3.58, "rev-vdW-DF2": 2.56, "RPBE": 1.26}, {"member": "MgF₂", "note": "[surface] + Al(CH₃)₃ → [vacancy] + MgF(CH₃) + AlF(CH₃)₂. In r²SCAN+rVV10 the vacancy can heal by 1.0 eV.", "r²SCAN+rVV10": 6.09, "HSE06-D3(BJ)": 5.83, "rev-vdW-DF2": 5.28, "RPBE": 4.24, "ωB97M-V": 5.8}, {"member": "NiF₂", "note": "[surface] + Al(CH₃)₃ → [vacancy] + NiF(CH₃) + AlF(CH₃)₂. In r²SCAN+rVV10 the vacancy can heal by 0.9 eV. HSE06-D3(BJ) is less sure here.", "r²SCAN+rVV10": 4.63, "HSE06-D3(BJ)": 4.23, "rev-vdW-DF2": 3.17, "RPBE": 1.84, "ωB97M-V": 4.6}, {"member": "ZnF₂", "note": "[surface] + Al(CH₃)₃ → [vacancy] + ZnF(CH₃) + AlF(CH₃)₂. In r²SCAN+rVV10 the vacancy can heal by 0.7 eV.", "r²SCAN+rVV10": 2.48, "HSE06-D3(BJ)": 2.1, "rev-vdW-DF2": 1.54, "RPBE": 0.34, "ωB97M-V": 2.33}], "agreement": {"margin": 0.03, "all methods but RPBE": {"on_each_member's_sign": {"agree": 4, "disagree": 0}, "on_each_pair's_order": {"agree": 6, "disagree": 0}}, "all methods": {"on_each_member's_sign": {"agree": 4, "disagree": 0}, "on_each_pair's_order": {"agree": 6, "disagree": 0}}, "HSE06-D3(BJ) against r²SCAN+rVV10": {"on_each_member's_sign": {"agree": 4, "disagree": 0}, "on_each_pair's_order": {"agree": 6, "disagree": 0}, "mean_difference": -0.297, "mean_absolute_difference_as_percent_of_the_mean_size": 7.0, "mean_absolute_difference_in_changes_between_members_as_percent_of_their_mean_size": 7.4}, "rev-vdW-DF2 against r²SCAN+rVV10": {"on_each_member's_sign": {"agree": 4, "disagree": 0}, "on_each_pair's_order": {"agree": 6, "disagree": 0}, "mean_difference": -1.09, "mean_absolute_difference_as_percent_of_the_mean_size": 25.9, "mean_absolute_difference_in_changes_between_members_as_percent_of_their_mean_size": 18.6}, "ωB97M-V against r²SCAN+rVV10": {"on_each_member's_sign": {"agree": 3, "disagree": 0}, "on_each_pair's_order": {"agree": 3, "disagree": 0}, "mean_difference": -0.157, "mean_absolute_difference_as_percent_of_the_mean_size": 3.6, "mean_absolute_difference_in_changes_between_members_as_percent_of_their_mean_size": 7.2}, "RPBE against r²SCAN+rVV10": {"on_each_member's_sign": {"agree": 4, "disagree": 0}, "on_each_pair's_order": {"agree": 6, "disagree": 0}, "mean_difference": -2.31, "mean_absolute_difference_as_percent_of_the_mean_size": 54.6, "mean_absolute_difference_in_changes_between_members_as_percent_of_their_mean_size": 26.9}}}]}